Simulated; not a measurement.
{"formula": "Ni3Sb2", "space_group": "Ibam", "property": "Mössbauer parameters", "of": {"nucleus": "121Sb"}, "method": {"name": "r²SCAN", "program": "dft", "known_error": "In our tests its isomer shifts missed 16 measured ones by 0.5 mm/s on average, and its quadrupole couplings missed 83 measured ones of various elements, three of them Sb's, by 10% in the median."}, "notes": ["The parameters are for atoms at rest. Velocities are for the γ ray of 37.13 keV. The coupling is eQVzz, for the ground level's tabulated quadrupole moment Q of −543 mb (Stone, IAEA, INDC(NDS)-0833, 2021).", "The isomer shift is against InSb, from the density at the nucleus by a straight line that is fitted to the measured shifts of 16 sites. In our tests that line put InSb itself at +0.47 mm/s, and not at zero. How well it ranks similar crystals hasn't been tested.", "Spin–orbit coupling is left out, which can move the gradients at and beside Sb. In our tests it moved some heavy elements' by next to nothing, and Bi's in Bi₂Se₃ by over half."], "values": {"sites": {"Sb": {"isomer_shift_mm_per_s": 0.51, "quadrupole_coupling_mm_per_s": -4.06, "Vzz_1e21_V_per_m2": 9.25, "asymmetry": 0.16, "Vzz_axis": "along c"}}}, "structure": {"cell": {"a": 6.136, "b": 10.391, "c": 4.934}, "sites": [["Ni", "4a", 0, 0, 0.25], ["Ni", "8j", 0.1426, 0.4026, 0], ["Sb", "8j", 0.2442, 0.1521, 0]], "relaxed_in": "r²SCAN", "starting_structure": "a guess, made by putting other elements into another crystal's structure, and relaxing or resizing it with learned potentials"}, "ground_state": {"method": "r²SCAN", "program": "dft", "energy_above_hull_meV_per_atom": 84, "magnetic_order": "none"}, "notes_on_the_results": {"notes": ["By Löwdin's projections, Sb's valence shell holds 1.70 s and 3.52 p electrons, of which the p orbital along the axis of Vzz holds 1.11 electrons, and the two across it 1.21 each on average. These counts move charge from anions to cations, so they compare only between sites with like neighbours, and to about 0.03 electron. In our tests an imbalance of under 0.2 electron followed the gradient poorly. In a few test crystals an s electron was worth about −19 mm/s of shift, and a p electron +1."]}, "run_times": {"this_property": ["r²SCAN single point with electric field gradients, 2 runs (10 atoms): 31 s (1,176 k-points) and 35 s (2,560 k-points) on 16 vCPUs (Intel Xeon).", "r²SCAN single point (10 atoms, 600 k-points): 50 s on 4 vCPUs (Intel Xeon).", "Together these used 21 vCPU-minutes."]}}